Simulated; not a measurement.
{"film": "amorphous In–Ga oxide (In:Ga = 3:1)", "defect": "one added H", "method": "Plane-wave PAW DFT in VASP 6.6.1, with the potentials In_d, Ga_d_GW, Zn, O and H, at 450 eV, in a periodic amorphous cell of about 72 metal atoms, made self-consistent at the one k-point (¼, ¼, ¼). Each run begins with a rough one in PBEsol, which in a charged cell gives a BRMIX warning, as it starts from neutral atoms. Every run is a single point at a structure that r²SCAN relaxed in our DFT code, in a cell that a learned potential had quenched. A defect's structure is a minimum from a search about one site. It needn't be the lowest there, nor its charge the stable one. The cell has one defect for about 100 O, and a uniform background cancels any charge. Its O are matched to the perfect film's by the least movement, which also names any vacant site, and a distance from the defect is from the nearest of that site and its H. The O K edge is the absorption of X-rays by one O's 1s electron, in the dipole approximation, as the mean of three polarisations. The cell is made self-consistent, without spin, with a whole 1s electron or half of one taken from that O and from the cell, in the meta-GGA r²SCAN or LAK. With that density held, the empty levels are found at four special k-points. A line's energy is its level, plus the cost in total energy of the whole hole in the same functional, plus one constant for each method, which puts crystalline ZnO's highest peak at 537.6 eV, the median of seven published spectra, which span 1.1 eV. Lines are Gaussians, 1 eV wide at half height, and there are no vibrations or excitations of a second electron. Everything is for 528 to 548 eV. The edge is where the cross-section first reaches 0.25 Mb, the mean energy is weighted by it, and a peak is a maximum that stands out by 3% of the highest. An initial-state shift is the depth of r²SCAN's 1s level with no hole, less the mean in the perfect cell. For that, the levels of the half of the atoms that lie furthest from the defect are aligned with the perfect cell's. The O is the hydroxyl's, or at a vacancy the one within 4 Å whose level the vacancy changes most, up or down. It's compared with the O at the same site of the perfect film. A film's spectrum would be the mean over all its O. The initial-state shifts aren't corrected for the charged defect's periodic images or background. In, Ga and Zn count as bonded to O within 2.65, 2.35 and 2.5 Å, and to H within 2.45, 2.2 and 2.25, and H to O within 1.3.", "film's_making": "The film is modelled by 8 cubic, periodic and stoichiometric cells of 180 atoms, with no surface and no hydrogen of their own. A learned potential cooled each from a melt, at 10 K/ps from 1,900 to 700 K, at no pressure. r²SCAN relaxed the cells to zero pressure, though a cube keeps a shear stress of about 1 GPa, and aged them: it put a vacancy (neutral, and +2) or a proton at each O, or a hydride beside each metal atom, relaxed, undid that and relaxed again, and kept any form that was over 0.04 eV lower with no O–O or metal–metal bond. A wider search can still find lower ones. A sputtered or ALD film isn't made so, and its structure may differ.", "known_errors": "At three sites in r²SCAN with a whole hole, a 3×3×3 mesh in place of the four k-points changed the cross-section by 1% on average, and moved the edge and peaks by at most 0.1 eV, though a faint peak can come or go. No larger cell was tried, and no second code has repeated a spectrum.", "lab_check": "Six measured peaks of crystalline β-Ga₂O₃, In₂O₃ and Mg(OH)₂ were compared with our nearest ones. On the scale that we had fixed beforehand, from the highest peaks of ZnO and MgO, r²SCAN's with a whole hole were 1.0 eV off on average, or 30% of the peaks' spacing, which misses our bar of 15%. That matched different peaks of MgO, so after seeing the spectra we set the scale here on ZnO alone. On it the miss is 0.5 eV (15%) with a whole hole in either functional, which is no fresh test. Half a hole does as well on the oxides, but gives no separate first peak in the hydroxide. The heights weren't checked, and we found no measured spectrum of a film like these or of a defect.", "series": "O K edges: added H atoms in amorphous In–Ga oxide (In:Ga = 3:1)", "cell": {"name": "cell 5, site 89", "atoms_with_no_defect": "In54 Ga18 O108", "side_Å": 13.21, "film's_density_g/cm³": 6.51}, "charge": "+1", "hydrogen_is": "a hydroxyl", "atoms_within_4_Å_of_the_defect_or_described_below,_by_their_numbers_in_this_cell,_xyz_in_Å": "H 180: 0.00 0.00 0.00; O 154: -0.91 0.31 0.35; O 85: 1.35 -0.38 -0.50; In 42: 0.15 -2.01 -1.33; In 2: 0.06 1.71 1.71; O 139: -1.21 -0.53 -2.37; O 138: -0.37 -2.00 1.86; O 89: 1.16 2.54 -0.13; In 47: -2.49 0.64 -1.14; In 10: 2.14 1.22 -1.53; O 149: 1.69 0.51 2.32; In 7: -2.13 -0.89 1.80; In 34: 2.85 -0.97 0.94; O 100: -1.42 2.19 -2.16; O 162: 1.90 -2.91 -0.57; O 150: -1.75 1.01 2.91; O 97: -1.45 3.10 0.96; O 131: -3.55 0.52 0.71; O 126: -1.67 -3.00 -1.33; In 38: 0.95 -1.24 3.46; In 35: -0.45 3.68 -1.05; O 173: 1.20 -2.14 -3.14", "O": "atom 154", "is": "a hydroxyl's O", "neighbours_(and_how_many_O_each_metal_has)": "In at 2.18 Å (6 O), In at 2.20 Å (6 O), In at 2.24 Å (6 O); H at 1.022 Å", "from_the_defect_Å": 1.02, "in_the_perfect_film": "In at 2.13 Å (6 O), In at 2.14 Å (6 O), In at 2.14 Å (6 O), In at 2.30 Å (6 O)", "moved_from_there_Å": 0.35, "initial-state_shift_in_r²SCAN_eV": 0.68, "of_which_the_change_from_the_perfect_film_eV": 0.79, "absorption_in_the_perfect_film": {"cross-section_in_Mb_at_every_0.5_eV_from_528_eV": {"r²SCAN, whole hole": "0.00 0.00 0.00 0.00 0.01 0.03 0.09 0.20 0.42 0.82 1.18 1.09 0.83 0.59 0.47 0.44 0.39 0.41 0.51 0.64 0.78 0.88 0.85 0.76 0.71 0.66 0.55 0.51 0.47 0.41 0.35 0.33 0.32 0.30 0.29 0.27 0.26 0.28 0.29 0.29 0.31", "r²SCAN, half a hole": "0.00 0.00 0.00 0.01 0.03 0.07 0.14 0.25 0.46 0.85 1.15 1.19 0.99 0.68 0.55 0.49 0.45 0.50 0.60 0.76 0.92 0.98 0.91 0.87 0.92 0.84 0.73 0.68 0.60 0.50 0.45 0.43 0.39 0.35 0.32 0.30 0.31 0.32 0.32 0.32 0.33", "LAK, whole hole": "0.00 0.00 0.00 0.00 0.01 0.04 0.09 0.21 0.42 0.82 1.14 1.03 0.79 0.60 0.49 0.44 0.37 0.40 0.50 0.61 0.75 0.85 0.79 0.70 0.68 0.64 0.53 0.48 0.47 0.41 0.36 0.33 0.32 0.30 0.28 0.26 0.25 0.27 0.29 0.29 0.31"}, "peaks_in_eV_(and_Mb)": {"r²SCAN, whole hole": "533.1 (1.20), 538.6 (0.89)", "r²SCAN, half a hole": "533.3 (1.20), 538.4 (0.98), 540.0 (0.92)", "LAK, whole hole": "533.1 (1.15), 538.5 (0.85)"}, "edge_eV": {"r²SCAN, whole hole": 531.65, "r²SCAN, half a hole": 531.52, "LAK, whole hole": 531.63}, "mean_energy_eV": {"r²SCAN, whole hole": 538.3, "r²SCAN, half a hole": 538.42, "LAK, whole hole": 538.31}}, "absorption_with_the_defect": {"cross-section_in_Mb_at_every_0.5_eV_from_528_eV": {"r²SCAN, whole hole": "0.00 0.00 0.00 0.00 0.00 0.00 0.00 0.01 0.03 0.11 0.26 0.47 0.70 0.80 0.72 0.56 0.46 0.44 0.46 0.52 0.64 0.78 0.94 1.17 1.41 1.43 1.19 0.97 0.84 0.69 0.52 0.44 0.41 0.39 0.40 0.39 0.34 0.30 0.29 0.29 0.30", "r²SCAN, half a hole": "0.00 0.00 0.00 0.00 0.00 0.00 0.01 0.03 0.08 0.17 0.29 0.46 0.65 0.78 0.79 0.64 0.47 0.40 0.39 0.45 0.54 0.64 0.74 0.84 0.98 1.14 1.30 1.48 1.55 1.24 0.87 0.69 0.61 0.61 0.59 0.51 0.44 0.38 0.37 0.37 0.36", "LAK, whole hole": "0.00 0.00 0.00 0.00 0.00 0.00 0.00 0.01 0.03 0.09 0.23 0.42 0.63 0.77 0.73 0.60 0.50 0.46 0.46 0.49 0.60 0.74 0.92 1.15 1.38 1.40 1.15 0.93 0.81 0.71 0.57 0.45 0.41 0.38 0.38 0.40 0.35 0.31 0.29 0.29 0.30"}, "peaks_in_eV_(and_Mb)": {"r²SCAN, whole hole": "534.5 (0.80), 540.3 (1.46)", "r²SCAN, half a hole": "534.8 (0.81), 541.9 (1.56)", "LAK, whole hole": "534.6 (0.78), 540.3 (1.43)"}, "edge_eV": {"r²SCAN, whole hole": 532.96, "r²SCAN, half a hole": 532.86, "LAK, whole hole": 533.05}, "mean_energy_eV": {"r²SCAN, whole hole": 539.81, "r²SCAN, half a hole": 540.34, "LAK, whole hole": 539.86}}, "change_from_the_perfect_film_eV": {"edge": {"r²SCAN, whole hole": 1.31, "r²SCAN, half a hole": 1.34, "LAK, whole hole": 1.42}, "mean energy": {"r²SCAN, whole hole": 1.5, "r²SCAN, half a hole": 1.92, "LAK, whole hole": 1.55}}, "run_times": ["r²SCAN ground state, with core levels and field gradients, in VASP, 2 runs (180 to 181 atoms): 562 to 705 s each on 16 vCPUs (AMD EPYC).", "r²SCAN single point with a core hole, and its absorption at that density, in VASP, 2 runs (180 to 181 atoms): 2,431 to 2,913 s each on 16 vCPUs (AMD EPYC, Intel Xeon).", "r²SCAN single point with half a core hole, and its absorption at that density, in VASP, 2 runs (180 to 181 atoms): 2,452 to 2,640 s each on 16 vCPUs (AMD EPYC, Intel Xeon).", "LAK single point with a core hole, and its absorption at that density, in VASP, 2 runs (180 to 181 atoms): 2,036 to 9,267 s each on 16 vCPUs (AMD EPYC).", "LAK ground state, with core levels and field gradients, in VASP, 2 runs (180 to 181 atoms): 850 to 1,587 s each on 16 vCPUs (AMD EPYC, Intel Xeon)."]}